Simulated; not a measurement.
{"formula": "CrRh3Ga2", "space_group": "P-3m1", "property": "electric field gradients and quadrupole couplings", "method": {"name": "r²SCAN", "program": "dft", "known_error": "In our tests on 74 crystals, none a known magnet or with a U, 83 quadrupole couplings lay typically 10% from the measured ones, but small ones can be far off, and in four salts with nearly degenerate d orbitals Fe's Mössbauer splittings were mostly 1.6 to 3 times too large."}, "notes": ["The gradients are for atoms at rest. Vzz is the tensor's principal value of largest size. A coupling is the size of eQVzz/h, for the isotope's tabulated quadrupole moment Q (Stone, IAEA, INDC(NDS)-0833, 2021). A site's number counts its element's sites in the structure's order.", "The gradients are those of the magnetic state, whose order, uneven filling of the orbitals or slight distortion can give a site a gradient or an asymmetry that the structure's symmetry forbids. Where it makes a site's atoms differ, the largest is given. An NQR line leaves out the hyperfine field of that order, which would split it.", "The remaining notes are on the crystal's structure and ground state.", "A non-collinear magnetic order, of which none was calculated, may be lower.", "r²SCAN can give a metal moments that are too large, or that the real one lacks, and can choose the wrong order."], "caution": "Some of these results are doubtful; see the notes after them.", "values": {"sites": {"Cr": {"Vzz_1e21_V_per_m2": 0.48, "asymmetry": 0.44, "isotope": "53Cr", "quadrupole_coupling_size_MHz": 1.76, "highest_NQR_line_MHz": 0.906}, "Rh1": {"Vzz_1e21_V_per_m2": 1.36, "asymmetry": 0.04}, "Rh2": {"Vzz_1e21_V_per_m2": -0.83, "asymmetry": 0.84}, "Ga": {"Vzz_1e21_V_per_m2": 0.61, "asymmetry": 0.64, "Vzz_axis": "along c (towards a neighbouring Rh)", "isotope": "69Ga", "quadrupole_coupling_size_MHz": 2.54, "highest_NQR_line_MHz": 1.35}}}, "structure": {"cell": {"a": 4.256, "c": 5.213}, "sites": [["Cr", "1a", 0, 0, 0], ["Rh", "1b", 0, 0, 0.5], ["Rh", "2d", "1/3", "2/3", 0.1774], ["Ga", "2d", "1/3", "2/3", 0.6817]], "relaxed_in": "r²SCAN", "starting_structure": "a guess, made by putting other elements into another crystal's structure, and relaxing or resizing it with learned potentials"}, "ground_state": {"method": "r²SCAN", "program": "dft", "energy_above_hull_meV_per_atom": 0, "magnetic_order": "antiferromagnetic"}, "notes_on_the_results": {"notes": ["By Löwdin's projections, Ga's p orbital along the axis of Vzz holds 0.76 electrons, and the two across it 0.77 each on average. These counts move charge from anions to cations, so they compare only between sites with like neighbours, and to about 0.03 electron. In our tests an imbalance of under 0.2 electron followed the gradient poorly.", "At Cr, Rh1 and Rh2, a coarser mesh of k-points may change the gradient by up to a quarter, or by 0.04 × 10²¹ V/m² where it is small.", "Where the asymmetry is near 1, Vzz's sign and axis say little."]}, "run_times": {"this_property": ["r²SCAN single point with electric field gradients, 2 runs (24 atoms, spin-polarised): 66 s (280 k-points) and 1.7 min (588 k-points) on 16 vCPUs (AMD EPYC).", "r²SCAN single point (24 atoms, 288 k-points, spin-polarised): 2.0 min on 16 vCPUs (AMD EPYC).", "Together these used 77 vCPU-minutes."]}}